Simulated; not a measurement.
{"formula": "Y5PdAu4", "space_group": "P4/mmm", "property": "orbital make-up of the electronic states", "method": {"name": "r²SCAN, with Löwdin's projections of the states", "program": "our DFT code", "known_error": "In our tests on 61 crystals, our DFT code and VASP agreed within 0.05 eV on a centre and 1 point on a share nine times in ten, but another choice of orbitals often changes a share by 10 to 60% of itself, and typically moves a centre by 0.1 eV, or by 0.3 for an early metal's d and 0.7 for a metal's p."}, "notes": ["Our DFT code projects the states on free atoms' orbitals, made orthogonal by Löwdin's method, and our own script averages over energy, so counts and shares are approximate.", "A shell's centre is the mean energy of the middle 80% of its filled states, over all its element's atoms, and its marks are the means around their 10% and 90% points. Its count includes its share of the bonds, so a formally empty shell has one too.", "Energies are from the Fermi level, and states are counted down to −12 eV, or −17 for Y 4d. A shell may have gaps between its marks, so its centre is a mean and needn't be a level. Weight in a distant band can pull a mark far out, and the centre too.", "Densities of states are of both spins, and are converged to about 5%, except beside narrow peaks and in dips. Those at the Fermi level are averaged over about 0.1 eV, so beside a steep edge they take in its tail.", "The rest of the states lies in shells that aren't named, such as most elements' outer s, or in no orbital, as between the atoms. Most metals' empty p shells aren't projected on, so their neighbours' counts and shares take in part of that weight.", "The d shell of Y is wide enough to take in part of the neighbours' states, so its weight in the filled states and at the Fermi level can be too high.", "These states are calculated without spin–orbit coupling, which would split Au 5d."], "structure": {"cell": {"a": 3.563, "c": 17.9}, "sites": [["Y", "1a", 0, 0, 0], ["Y", "2g", 0, 0, 0.2016], ["Y", "2g", 0, 0, 0.4035], ["Pd", "1d", 0.5, 0.5, 0.5], ["Au", "2h", 0.5, 0.5, 0.1008], ["Au", "2h", 0.5, 0.5, 0.3035]], "relaxed_in": "r²SCAN", "starting_structure": "a calculated one from the Alexandria database"}, "values": {"filled_shells": {"Y 4d": {"electrons_per_atom": 2.1, "centre_eV": -2.55, "lower_mark_eV": -5.6, "upper_mark_eV": -0.3}, "Pd 4d": {"electrons_per_atom": 9.3, "centre_eV": -3.27, "lower_mark_eV": -4.0, "upper_mark_eV": -2.4}, "Au 5d": {"electrons_per_atom": 9.6, "centre_eV": -5.07, "lower_mark_eV": -5.7, "upper_mark_eV": -4.1}}, "states_at_the_fermi_level_per_eV_per_atom": 0.55, "mean_states_per_eV_per_atom_in_ranges_from_the_fermi_level": {"−1.5 to 0 eV": 0.54, "−0.3 to 0 eV": 0.6, "0 to 0.3 eV": 0.55, "0 to 1.5 eV": 0.82}, "shares_at_the_fermi_level_percent": {"Y 4d": 60, "Au 5d": 6, "Pd 4d": 4, "the rest": 31}, "states_at_the_fermi_level_per_eV_per_atom_of_its_element": {"Y 4d": 0.66, "Pd 4d": 0.19, "Au 5d": 0.082}}, "ground_state": {"method": "r²SCAN", "program": "our DFT code", "energy_above_hull_meV_per_atom": 45, "magnetic_order": "none"}, "notes_on_the_results": {"notes": ["Within 1.5 eV of the Fermi level the density of states, per eV and atom and averaged over about 0.1 eV, is highest (1.50) at +0.95 eV. It stays above half of that from +0.48 to +1.13 eV. Within 1.5 eV of the Fermi level it is lowest (0.31) at the lower end of that range."]}, "run_times": {"this_property": ["Our DFT code, r²SCAN single point with density of states (10 atoms, 300 k-points, 1,296-point k-mesh for the density of states): 29 s on 16 vCPUs (Intel Xeon)."]}}